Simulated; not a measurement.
{"formula": "CrPd6Au", "space_group": "P4/mmm", "property": "relaxed structure and formation energy", "method": {"name": "r²SCAN", "program": "dft", "known_error": "On magnetic metals in our tests, it missed measured formation enthalpies by 0.08 eV per atom and volumes by 2% on average. Its competing phases and elements may have used any of our builds. Put on one zero, their energies agreed within 0.13 meV per atom in nine of ten, but about one magnetic run in fifty ended in another state."}, "notes": ["A learned potential took the relaxation's first steps, and DFT finished it. No distortion of lower symmetry was looked for, except any that an order of spins or orbitals brings, so the crystal may be unstable against one.", "The values with spin–orbit coupling rest on a further run, with no atom moved and the spins started along c. All the others leave it out.", "The hull is built from a list of measured and predicted phases of these elements, in the same method. Most of those were relaxed by a learned potential and then loosely by DFT, which in a few left the potential's cell as it was.", "In our tests the cohesive energies of 22 transition metals missed by 0.4 eV per atom on average, and a compound carries its elements' errors in proportion.", "The states at the Fermi level are averaged over about 0.1 eV.", "A label such as Pd1 counts that element's sites, in the structure's order.", "The formation energy is relative to antiferromagnetic bcc Cr, fcc Pd (ferromagnetic in r²SCAN, unlike the real metal; the moments lower that metal by about 10 meV per Pd atom) and fcc Au.", "Our list of phases has no other structure of this formula, so none was compared.", "r²SCAN puts the magnetic metals Cr, Fe and Co too low in energy beside many of their compounds, so one that has been made can seem unstable, most of all where that element is among its competing phases. In our tests, the formation energies of CoSb, Co₂P, Zr₂Co, HfCo₂, FeGe, FeSi and Cr₃Si lay about 0.1 to 0.2 eV per atom above measured ones, but those of Pt's alloys with Cr or Fe (CrPt₃, FePt, FePt₃ and Fe₃Pt) lay about as far below.", "r²SCAN can give a metal moments that are too large, or that the real one lacks, and can choose the wrong order."], "structure": {"cell": {"a": 3.926, "c": 7.845}, "sites": [["Cr", "1a", 0, 0, 0], ["Pd", "1c", 0.5, 0.5, 0], ["Pd", "1d", 0.5, 0.5, 0.5], ["Pd", "4i", 0, 0.5, 0.2409], ["Au", "1b", 0, 0, 0.5]], "relaxed_in": "r²SCAN", "before_relaxation": {"source": "a calculated one from the Alexandria database", "space_group": "P4/mmm", "cell": {"a": 3.945, "c": 7.933}, "sites": [["Cr", "1a", 0, 0, 0], ["Pd", "1c", 0.5, 0.5, 0], ["Pd", "1d", 0.5, 0.5, 0.5], ["Pd", "4i", 0, 0.5, 0.2388], ["Au", "1b", 0, 0, 0.5]]}}, "values": {"formation_energy_eV_per_atom": -0.115, "energy_above_hull_meV_per_atom": 0, "cohesive_energy_eV_per_atom": 4.05, "band_gap_eV": 0.0, "states_at_fermi_level_per_eV_per_atom": 1.24, "unenhanced_sommerfeld_coefficient_mJ_per_K2_per_mol_of_atoms": 2.92, "density_g_per_cm3": 12.19, "volume_Å3_per_atom": 15.12, "magnetic_order": "antiferromagnetic", "kind_of_order_is_decided_in_this_method": true, "net_moment_μB_per_formula_unit": 0.0, "formation_energy_with_spin_orbit_eV_per_atom": -0.117, "band_gap_with_spin_orbit_eV": 0.0, "states_at_fermi_level_with_spin_orbit_per_eV_per_atom": 1.24, "dimensions_of_bonding": 3, "is_polar": false, "nearest_neighbours_Å": {"Cr–Pd": 2.72, "Pd–Pd": 2.72, "Pd–Au": 2.78}, "neighbours": {"Cr": "12 Pd (8 at 2.72 and 4 at 2.78 Å) [cuboctahedron]", "Pd1": "8 Pd at 2.72 Å and 4 Cr at 2.78 Å [cuboctahedron]", "Pd2": "4 Au at 2.78 Å and 8 Pd at 2.83 Å [cuboctahedron]", "Pd3": "2 Cr at 2.72 Å, 8 Pd (2 at 2.72, 4 at 2.78 and 2 at 2.83 Å) and 2 Au at 2.83 Å [cuboctahedron]", "Au": "12 Pd (4 at 2.78 and 8 at 2.83 Å) [cuboctahedron]"}, "shortest_distances_of_other_pairs_Å": {"Cr–Au": 3.92, "Cr–Cr": 3.93, "Au–Au": 3.93}, "lowest_mixture_of_other_formulas": [{"formula": "CrPd8", "space_group": "I4/mmm", "share_of_atoms": 0.45, "formation_energy_eV_per_atom": -0.078, "structure_is_from": "OQMD"}, {"formula": "CrPd3", "space_group": "Pm-3m", "share_of_atoms": 0.3, "formation_energy_eV_per_atom": -0.161, "structure_is_from": "the Materials Project"}, {"formula": "PdAu", "space_group": "I4_1/amd", "share_of_atoms": 0.25, "formation_energy_eV_per_atom": -0.111, "structure_is_from": "our own calculations"}], "energy_above_that_mixture_meV_per_atom": -4}, "notes_on_the_results": {"notes": ["The relaxed crystal is itself among the listed phases, one from Alexandria."]}, "run_times": {"relaxation_and_ground_state": ["The learned potential PET-OMat, first guess at the structure, which DFT may not use (8 atoms): 9 s on 4 vCPUs (AMD EPYC).", "r²SCAN single point, 9 runs (spin-polarised): from 12 s (8 atoms, 64 k-points) to 34 s (8 atoms, 810 k-points) on 4 vCPUs (AMD EPYC), summing to 3.2 min.", "r²SCAN single point, 3 runs (16 atoms, spin-polarised): from 16 s (250 k-points, light settings) to 20 s (392 k-points) on 16 vCPUs (AMD EPYC), summing to 54 s.", "r²SCAN relaxation (8 atoms, 294 k-points, spin-polarised, 4 steps): 11 s on 16 vCPUs (AMD EPYC).", "r²SCAN single point with band energies (16 atoms, 392 k-points, bands at 99 k-points, spin-polarised): 36 s on 16 vCPUs (AMD EPYC).", "r²SCAN single point with density of states (16 atoms, 72 k-points, 576-point k-mesh for the density of states, spin-polarised): 23 s on 16 vCPUs (AMD EPYC).", "r²SCAN+SOC single point with density of states (16 atoms, 72 k-points, 576-point k-mesh for the density of states): 52 s on 16 vCPUs (AMD EPYC).", "Together these used 60 vCPU-minutes."]}}